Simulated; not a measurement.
{"formula": "CsNaTcO4", "space_group": "I-4", "property": "band gap", "method": {"name": "HSE06, without phonons or spin–orbit coupling", "program": "dft", "known_error": "In our one test on a magnet of a 4d or 5d metal HSE06's gap was about 2 eV wider than the measured one, and in 44 magnetic insulators of 3d metals it missed by 0.7 eV on average."}, "notes": ["Whether the gap is direct is judged in the zone of the magnetic cell, which is twice as large as the crystal's primitive cell and folds its bands.", "An atomic sphere holds only a third to three quarters of a 4d or 5d ion's spin.", "The remaining notes are on the crystal's structure and ground state.", "r²SCAN+rVV10 can choose the wrong magnetic order, or give one to a crystal that really has none."], "caution": "The crystal's structure or ground state is in some doubt; see the notes after the results.", "structure": {"cell": {"a": 6.324, "c": 8.264}, "sites": [["Cs", "2a", 0, 0, 0], ["Na", "2b", 0, 0, 0.5], ["Tc", "2c", 0, 0.5, 0.25], ["O", "8g", 0.1075, 0.2841, 0.3573]], "relaxed_in": "r²SCAN+rVV10", "starting_structure": "a calculated one from the Alexandria database"}, "values": {"band_gap_eV": 2.1, "gap_type": "direct", "least_direct_gap_eV": 2.1, "sizes_of_the_largest_moments_within_atomic_spheres_μB": {"Tc": 0.41}}, "ground_state": {"method": "r²SCAN+rVV10", "program": "dft", "energy_above_hull_meV_per_atom": 109, "band_gap_eV": 0.7, "magnetic_order": "antiferromagnetic", "kind_of_order_is_decided_in_this_method": false}, "notes_on_the_results": {"notes": ["The remaining notes are on the crystal's structure and ground state.", "The magnetic order is undecided, since the lowest states are too close to rank with confidence.", "The gap depends on the order: in r²SCAN+rVV10 and on the same k-points, another state, with a net moment of 1.0 μB per formula unit, has a gap that is 0.11 eV narrower."]}, "run_times": {"this_property": ["HSE06 single point with band energies (14 atoms, 30 k-points, bands at 4 k-points, spin-polarised): 52 s on 16 vCPUs (Intel Xeon)."]}}